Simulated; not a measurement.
{"formula": "Sr3P6O6N8", "space_group": "P-3", "property": "point defect", "of": {"defect": "O vacancy"}, "method": {"name": "HSE06 supercell at one k-point, with the atoms held where r²SCAN left them after a search in PBEsol, and corrected for its size", "program": "VASP 6.6.1, with our DFT code for the band gap and the permittivities, and pydefect 0.10.1 for the correction", "known_error": "Seven anion vacancies' levels were 0.5 eV from measured ones on average."}, "notes": ["Charges from +2 to −2 were calculated, in a supercell of 69 atoms whose images lie 9.5 Å apart. There, at one mean-value k-point, away from Γ, VASP relaxed ten defect structures with PBEsol, and then, with r²SCAN, the best at each charge that the defect held. A relaxation stops, often at its first step in the second functional, once it is predicted to gain under 4 meV more in the first or 8 meV in the second, and that gain is counted. One that runs out of steps may have up to 50 meV left. The size correction (after Kumagai and Oba) uses a static permittivity of 9.9 to 12.9 by axis.", "Only the nearest neighbours are listed, so longer bonds may be left out.", "The remaining notes are on the crystal's structure and ground state.", "The gap in r²SCAN is typically 20 to 30% too narrow, by our tests."], "caution": "Some of these results are doubtful; see the notes after them.", "structure": {"cell": {"a": 7.312, "c": 6.031}, "sites": [["Sr", "1a", 0, 0, 0], ["Sr", "2d", "1/3", "2/3", 0.1158], ["P", "6g", 0.176, 0.3982, 0.6104], ["O", "6g", 0.0739, 0.3641, 0.8387], ["N", "2d", "1/3", "2/3", 0.58], ["N", "6g", 0.0275, 0.3302, 0.3942]], "relaxed_in": "r²SCAN", "starting_structure": "a measured one from the Crystallography Open Database"}, "values": {"host_band_gap_eV": 6.01, "stable_charges": null, "transition_levels": [{"charges": "+2/+1", "above_valence_band_eV": 0.68, "below_conduction_band_eV": 5.33}, {"charges": "+1/0", "above_valence_band_eV": 1.11, "below_conduction_band_eV": 4.9}, {"charges": "0/-2", "above_valence_band_eV": null, "below_conduction_band_eV": null}]}, "ground_state": {"method": "r²SCAN", "program": "our DFT code", "energy_above_hull_meV_per_atom": 0, "magnetic_order": "none"}, "notes_on_the_results": {"notes": ["VASP then ran HSE06 on five of the defect's structures and on the perfect cell, with the atoms held. Those are the states that were stable in r²SCAN or might become so, and the hybrid hasn't tested any other charge. The valence-band top is the perfect cell's highest level, moved by r²SCAN's step from its k-point to the true top, and the gap of 6.0 eV is HSE06's by our DFT code.", "The study in r²SCAN has these doubts. At a charge of −2, but for the move of the conduction-band bottom to HSE06's, electrons are bound hardly more deeply than in the perfect crystal, if at all, and may lie on the host. So that charge isn't counted. With the Fermi level at the conduction-band bottom, N on O's site and a distant vacancy of N together cost 2.8 eV less, so there this vacancy may turn into such a pair. At a charge of +2, the P that has lost its O may regain a fourth bond by sharing an anion from nearby. Two thirds of such vacancies relaxed to that form in our runs, but no starting structure had it, and this one may have missed it. Of eight that missed it and were repeated in a larger supercell, two reached it there, in zircon-type YVO₄ and ScVO₄, and their energies fell by 1.7 and 1.0 eV. So here the energy at +2 may be too high, and a level too low or missing. Whether a charge more negative than 0 is stable isn't known, since that turns on an energy that this method can't give. The hybrid ran only on its structures, so a level beside a charge of −2 isn't settled here either.", "As the Fermi level rises through the gap, the defect's charge seems to go from +2 to +1, then 0, then −2. (+2/+1) lies 0.68 eV above the valence-band top and 5.33 eV below the conduction-band bottom. (+1/0) lies 1.11 eV above the valence-band top and 4.90 eV below the conduction-band bottom. (0/−2) isn't settled, and came out 4.38 eV above the valence-band top and 1.64 eV below the conduction-band bottom. It takes more than one electron at once (negative U), and there the charge −1 lies 0.13 eV higher.", "Counting from the valence-band top, the study from r²SCAN's energies, in the same gap, has (+2/+1) at 0.62 eV; (+1/0) at 1.19 eV; (0/−2) at 4.34 eV. Not all of that study's levels are settled.", "At a charge of +2, its nearest P (at first 1.53 Å away) moves about 0.45 Å outwards. At a charge of +1, with one unpaired electron and 87% of the atoms' spin on one P and three N, its nearest P (at first 1.53 Å away) moves about 0.1 Å outwards. At a charge of 0, its nearest P (at first 1.53 Å away) moves about 0.15 Å inwards. At a charge of −2, one P atom nearby moves 1.0 Å, and then has 2 N at 1.70 to 1.78 Å.", "HSE06 often makes so wide a gap too narrow, by a few tenths of an eV or, in the widest, by over 2 eV, so levels may lie further from one edge or both than is given, and one just inside the true gap may be missed."]}, "run_times": {"this_property": ["Our DFT code, r²SCAN single point (23 atoms, 4×4×4 k-mesh): 12 s on 4 vCPUs (AMD EPYC).", "Our DFT code, HSE06 single point with band energies (23 atoms, 3×3×3 k-mesh, bands at 2 k-points): 49 s on 16 vCPUs (AMD EPYC).", "Our DFT code, r²SCAN single point with band energies (23 atoms, 80 k-points, bands at 4 k-points): 10 s on 4 vCPUs (AMD EPYC).", "Our DFT code, r²SCAN DFPT Γ-point phonons, permittivity and Born charges with their ground state (23 atoms, 4×4×4 k-mesh, further k-points of its own for the field's response): 53 s on 16 vCPUs (AMD EPYC).", "pydefect, finite-size charge corrections, 16 runs: 2 to 3 s each on 4 vCPUs, summing to 36 s.", "Its runs, timed or not, include those on the perfect crystal, and the semilocal search for the defect's structures."]}}